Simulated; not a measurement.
{"formula": "K3Li3As2", "space_group": "R-3m", "property": "relaxed structure and formation energy", "method": {"name": "r²SCAN+rVV10", "program": "dft"}, "notes": ["A learned potential took the relaxation's first steps, and DFT finished it. No distortion of lower symmetry was looked for, except any that an order of spins or orbitals brings, so the crystal may be unstable against one.", "The hull is built from a list of measured and predicted phases of these elements, in the same method. Most of those were relaxed by a learned potential and then loosely by DFT, which in a few left the potential's cell as it was.", "A label such as K1 counts that element's sites, in the structure's order.", "The formation energy is relative to bcc K, bcc Li and grey As.", "Our list of phases has no other structure of this formula, so none was compared.", "The gap in r²SCAN+rVV10 is typically 20 to 30% too narrow, by our tests."], "values": {"formation_energy_eV_per_atom": -0.614, "energy_above_hull_meV_per_atom": 37, "cohesive_energy_eV_per_atom": 2.33, "band_gap_eV": 1.4, "gap_is_direct": false, "least_direct_gap_eV": 1.59, "density_g_per_cm3": 2.14, "volume_Å3_per_atom": 27.87, "magnetic_order": "none", "dimensions_of_bonding": 3, "is_polar": false, "nearest_neighbours_Å": {"Li–As": 2.47, "K–As": 3.3, "K–K": 3.69}, "neighbours": {"K1": "6 K at 3.69 Å, 6 As at 3.91 Å and 6 Li at 4.06 Å [KAs₆ octahedron, angles 82 to 98°]", "K2": "4 As (1 at 3.30 and 3 at 3.45 Å) and 3 K at 3.69 Å [KAs₄, with angles of 98 and 118°]", "Li": "2 As at 2.47 Å (180° apart), 4 Li at 2.96 Å and 6 K (4 at 3.73 and 2 at 4.06 Å)", "As": "3 Li at 2.47 Å and 7 K (1 at 3.30, 3 at 3.45 and 3 at 3.91 Å)"}, "lowest_mixture_of_other_formulas": [{"formula": "KLi2As", "space_group": "Pmmn", "share_of_atoms": 0.75, "formation_energy_eV_per_atom": -0.713, "structure_is_from": "the Materials Project"}, {"formula": "K3As", "space_group": "P6_3/mmc", "share_of_atoms": 0.25, "formation_energy_eV_per_atom": -0.468, "structure_is_from": "the Materials Project"}], "energy_above_that_mixture_meV_per_atom": 37}, "structure": {"cell": {"a": 5.914, "c": 22.078}, "sites": [["K", "3a", 0, 0, 0], ["K", "6c", 0, 0, 0.3968], ["Li", "9d", 0.5, 0, 0.5], ["As", "6c", 0, 0, 0.2472]], "relaxed_in": "r²SCAN+rVV10", "before_relaxation": {"source": "a calculated one, made by putting other elements into a structure from the Materials Project or the Crystallography Open Database and relaxing it with the learned potential PET-OMat", "space_group": "R-3m", "cell": {"a": 6.064, "c": 21.984}, "sites": [["K", "3a", 0, 0, 0], ["K", "6c", 0, 0, 0.3985], ["Li", "9d", 0.5, 0, 0.5], ["As", "6c", 0, 0, 0.2466]]}}, "notes_on_the_results": {"notes": ["The relaxed crystal is itself among the listed phases, one from OQMD.", "No moments survive from a start with parallel spins.", "The band gap is indirect, from a point near k = (0.19, 0.2, 1.48) to Γ. The least direct gap lies at Γ. Here k is in the reciprocal axes of the conventional cell."], "on_the_method": {"known_error": "On compounds with a large volume per atom in our tests, it missed measured formation enthalpies by 0.06 eV per atom and volumes by 1.7% on average. Its competing phases and elements may have used any of our builds. Put on one zero, their energies agreed within 0.13 meV per atom in nine of ten, but about one magnetic run in fifty ended in another state."}}, "run_times": {"relaxation_and_ground_state": ["The learned potential PET-MAD, first guess at the structure, which DFT may not use (8 atoms): 13 s on 4 vCPUs (AMD EPYC).", "r²SCAN+rVV10 single point, 2 runs (8 atoms): 4 s (196 k-points) and 8 s (49 k-points, spin-polarised) on 4 vCPUs.", "r²SCAN+rVV10 relaxation (8 atoms, 49 k-points, 5 steps): 8 s on 4 vCPUs (Intel Xeon).", "r²SCAN+rVV10 single point with band energies, 3 runs (8 atoms, 49 k-points): from 4 s (bands at 21 k-points) to 5 s (bands at 49 k-points) on 4 vCPUs, summing to 13 s.", "Together these used 3.1 vCPU-minutes."]}}